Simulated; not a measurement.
{"formula": "YPd4", "space_group": "I4/m", "property": "relaxed structure and formation energy", "method": {"name": "r²SCAN", "program": "dft", "known_error": "On alloys and other crystals with few anions or none in our tests, it missed measured formation enthalpies by 0.05 eV per atom and volumes by 1.5% on average. Its competing phases and elements may have used any of our builds. Put on one zero, their energies agreed within 0.13 meV per atom in nine of ten, but about one magnetic run in fifty ended in another state."}, "notes": ["A learned potential took the relaxation's first steps, and DFT finished it. No distortion of lower symmetry was looked for, except any that an order of spins or orbitals brings, so the crystal may be unstable against one.", "The hull is built from a list of measured and predicted phases of these elements, in the same method. Most of those were relaxed by a learned potential and then loosely by DFT, which in a few left the potential's cell as it was.", "In our tests the cohesive energies of 22 transition metals missed by 0.4 eV per atom on average, and a compound carries its elements' errors in proportion.", "The states at the Fermi level are averaged over about 0.1 eV.", "The formation energy is relative to hcp Y (ferromagnetic in r²SCAN, unlike the real metal; the moments lower that metal by about 40 meV per Y atom) and fcc Pd (ferromagnetic in r²SCAN, unlike the real metal; the moments lower that metal by about 10 meV per Pd atom)."], "values": {"formation_energy_eV_per_atom": -0.648, "energy_above_hull_meV_per_atom": 61, "cohesive_energy_eV_per_atom": 4.75, "band_gap_eV": 0.0, "states_at_fermi_level_per_eV_per_atom": 0.44, "unenhanced_sommerfeld_coefficient_mJ_per_K2_per_mol_of_atoms": 1.04, "density_g_per_cm3": 10.11, "volume_Å3_per_atom": 16.91, "magnetic_order": "none", "dimensions_of_bonding": 3, "is_polar": false, "nearest_neighbours_Å": {"Pd–Pd": 2.74, "Y–Pd": 2.89}, "neighbours": {"Y": "12 Pd (4 at 2.89 and 8 at 2.91 Å) [cuboctahedron]", "Pd": "9 Pd at 2.74 to 2.99 Å and 3 Y (1 at 2.89 and 2 at 2.91 Å) [cuboctahedron]"}, "lowest_mixture_of_other_formulas": [{"formula": "YPd3", "space_group": "Pm-3m", "share_of_atoms": 0.6, "formation_energy_eV_per_atom": -0.883, "structure_is_from": "the Materials Project"}, {"formula": "YPd7", "space_group": "Fm-3m", "share_of_atoms": 0.4, "formation_energy_eV_per_atom": -0.448, "structure_is_by_analogy": true}], "energy_above_that_mixture_meV_per_atom": 61}, "structure": {"cell": {"a": 6.392, "c": 4.139}, "sites": [["Y", "2a", 0, 0, 0], ["Pd", "8h", 0.1941, 0.409, 0]], "relaxed_in": "r²SCAN", "before_relaxation": {"source": "a calculated one from the Alexandria database", "space_group": "I4/m", "cell": {"a": 6.451, "c": 4.181}, "sites": [["Y", "2a", 0, 0, 0], ["Pd", "8h", 0.194, 0.4087, 0]]}}, "notes_on_the_results": {"notes": ["Another structure of this formula, one from Alexandria in space group Imma, lies 25 meV per atom below the crystal. That structure has a formation energy of −0.674 eV per atom and 17.0 Å³ per atom, and is listed with 10 atoms in its primitive cell. On its own mesh of k-points, that structure's gap is zero in r²SCAN.", "No lower state came from starting with parallel spins."]}, "run_times": {"relaxation_and_ground_state": ["The learned potential PET-MAD, first guess at the structure, which DFT may not use (5 atoms): 11 s on 4 vCPUs (AMD EPYC).", "r²SCAN single point, 5 runs (5 atoms): from 5 s (108 k-points, spin-polarised) to 11 s (1,215 k-points) on 4 vCPUs (Intel Xeon), summing to 36 s.", "r²SCAN relaxation (5 atoms, 500 k-points, 5 steps): 10 s on 4 vCPUs (Intel Xeon).", "r²SCAN single point with band energies (5 atoms, 500 k-points, bands at 366 k-points): 13 s on 4 vCPUs (Intel Xeon).", "Together these used 4.7 vCPU-minutes."]}}